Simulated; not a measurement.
{"material": "amorphous Ge₃₇Sb₂₄S₃₉", "family": "selector and phase-change alloys", "design": {"base": "Ge", "second": "Sb", "second_percent": 24, "third": "S", "third_percent": 39, "fourth": null, "fourth_percent": 0}, "nominal_atomic_percent": {"Ge": 37.0, "S": 39.0, "Sb": 24.0}, "method": "One cell of this glass, which learned potentials quenched from the melt and DFT then relaxed. One cell's values scatter about the glass's. The melts were cooled under a load, which was chosen to bring six trial glasses near their measured densities. So fast a quench leaves more disorder than a real glass has, and the composition may really crystallise or unmix. VASP then calculated the cells in r²SCAN+rVV10 at one k-point, without spin. A cell counts as relaxed if no force is over 0.15 eV/Å. A learned potential proposes how the ions follow a strain or a field, and directions in which it slides are pinned. That can leave one cell's modulus a fifth too high. The moduli are Voigt's averages, an upper bound. Neighbours are counted within 0.4 Å of the sum of their covalent radii but not across four-membered rings, and their means are over the atoms. The mean bond length averages each kind of bond's median. The formation energy is from the elements' crystals and molecules, whose runs had their own cutoff and k-meshes, with no correction. The electrons' responses are plain r²SCAN's. The spectrum is of independent electrons on a finer mesh, with the empty bands raised by HSE06's shift. Tauc's line is fitted where α is 100,000 to 400,000 per cm. The index is at 1550 nm, from that spectrum alone. The index leaves out the defects' absorption, below the Tauc gap or under 0.25 eV in r²SCAN. A nearly gapless cell's index can be a fifth from the others'.", "check_against_measurements": {"summary": "Against measurements on chalcogenide films and glasses, this method's mean error, and its root-mean-square error in a change, were: density 3% low and 4% (32 cases, and 1 with no value); Young's modulus 14% low and 20% (32 cases); index 7% high and 11% (18 cases); dielectric constant κ 4% high and 24% (8 cases, and 2 with no value); Tauc gap 22% low and 29% (27 cases). Over amorphous materials of all sorts, they were 1% high and 2% for 50 bond lengths, and 1% high and 13% for 53 coordination numbers. Between like materials the Tauc gap did no better than predicting no change. There were too few cases to judge dielectric constant κ. No formation energy or thermal conductivity was compared.", "properties": {"density": {"bar": "met", "least_change_taken_as_resolved": "10%"}, "Young's modulus": {"bar": "missed, with an error in a change of 20%, against a bar of 13% and 44% for predicting no change", "least_change_taken_as_resolved": "22%"}, "refractive index": {"bar": "missed, with an error in a change of 11%, against a bar of 3.5% and 22% for predicting no change", "least_change_taken_as_resolved": "13%"}, "mean bond length": {"bar": "missed, with an error in a change of 2.7% among films, against a bar of 2% and 22% for predicting no change", "least_change_taken_as_resolved": "4%"}, "mean coordination number": {"bar": "missed, with an error in a change of 13% (15% among films), against a bar of 10% and 69% for predicting no change", "least_change_taken_as_resolved": "17%"}}, "failed": {"Tauc gap, between like materials": "an error in a change of 29%, against a bar of 9% and 24% for predicting no change"}}, "atoms_in_the_cell": {"Ge": 37, "S": 39, "Sb": 24}, "density_g_per_cm3": 4.331, "youngs_modulus_gpa": 29.586, "mean_coordination": 2.96, "mean_bond_length_angstrom": 2.483, "formation_energy_ev_per_atom": -0.092, "bulk_modulus_gpa": 21.524, "shear_modulus_gpa": 11.64, "failures": [], "structure_from_the_learned_potential": {"cubic_cell_side_angstrom": 13.809, "positions_angstrom": {"Ge": [[13.047, 6.62, 2.55], [13.292, 12.958, 5.609], [12.616, 10.8, 13.194], [4.404, 11.615, 10.437], [9.97, 12.782, 4.054], [7.368, 0.29, 0.327], [1.178, 11.985, 8.854], [4.644, 2.824, 13.681], [9.448, 8.006, 6.648], [3.95, 5.66, 12.362], [1.711, 6.392, 5.681], [7.316, 1.52, 6.108], [5.376, 9.789, 0.739], [9.698, 5.921, 3.388], [7.171, 12.374, 12.299], [0.747, 7.878, 3.989], [3.322, 1.16, 1.268], [0.166, 5.406, 7.291], [12.215, 9.192, 11.294], [1.133, 13.497, 13.109], [13.535, 3.421, 1.532], [9.039, 10.142, 10.346], [3.004, 4.251, 5.488], [6.536, 0.159, 2.633], [2.99, 5.575, 2.117], [8.332, 4.612, 5.856], [8.809, 9.127, 2.155], [7.75, 6.744, 13.339], [9.24, 8.412, 12.262], [13.224, 6.213, 10.303], [0.977, 1.383, 2.246], [13.377, 11.24, 3.875], [10.408, 11.883, 0.374], [5.776, 9.135, 6.373], [4.819, 8.754, 11.423], [7.848, 11.489, 8.16], [4.665, 12.338, 6.539]], "S": [[11.279, 11.315, 2.872], [3.437, 3.678, 3.347], [0.661, 1.626, 12.142], [6.168, 6.474, 11.718], [5.557, 10.731, 8.29], [13.372, 4.571, 3.459], [8.069, 6.744, 4.819], [9.361, 12.045, 11.764], [4.316, 0.121, 2.986], [4.796, 10.675, 4.95], [13.712, 9.509, 0.873], [10.336, 8.814, 0.384], [10.398, 4.37, 4.834], [12.545, 6.914, 8.157], [2.512, 8.902, 3.147], [6.766, 2.25, 13.213], [11.2, 7.56, 3.386], [8.151, 9.975, 6.322], [0.54, 11.735, 11.931], [3.004, 13.159, 9.494], [13.704, 13.472, 1.188], [8.095, 7.333, 8.423], [6.836, 7.901, 1.294], [4.84, 4.961, 0.727], [3.705, 8.656, 13.407], [8.229, 11.246, 1.239], [6.971, 13.052, 6.118], [13.445, 13.798, 8.914], [1.628, 4.988, 9.066], [13.316, 9.357, 5.163], [6.624, 10.107, 12.48], [3.887, 3.359, 11.685], [3.294, 13.328, 13.497], [11.248, 10.182, 9.546], [11.122, 7.203, 11.456], [6.121, 13.206, 10.53], [0.497, 8.443, 10.631], [1.323, 4.663, 0.392], [1.409, 12.248, 6.557]], "Sb": [[7.363, 3.569, 9.893], [5.552, 2.43, 7.926], [0.28, 9.314, 8.231], [2.856, 8.253, 7.231], [5.244, 5.011, 6.768], [2.508, 1.667, 6.201], [9.331, 1.494, 9.682], [12.421, 0.709, 11.129], [9.206, 5.155, 8.415], [1.292, 2.081, 8.799], [8.912, 4.698, 1.084], [1.567, 10.897, 2.072], [7.522, 2.42, 3.572], [13.804, 1.627, 4.776], [9.98, 0.794, 0.325], [11.546, 4.137, 13.621], [9.862, 1.601, 6.891], [10.756, 12.658, 6.593], [13.36, 6.414, 13.697], [12.756, 3.044, 7.499], [3.795, 6.229, 9.021], [10.262, 1.476, 3.119], [11.562, 3.301, 10.15], [7.519, 11.752, 3.723]]}}, "structure_relaxed_by_dft": {"cubic_cell_side_angstrom": 13.804, "positions_angstrom": {"Ge": [[12.994, 6.61, 2.475], [13.269, 12.923, 5.646], [12.82, 10.893, 13.128], [4.454, 11.794, 10.377], [9.952, 12.863, 4.069], [7.319, 0.366, 0.34], [1.276, 11.909, 8.886], [4.56, 2.927, 13.702], [9.463, 7.995, 6.777], [3.959, 5.752, 12.273], [1.699, 6.282, 5.592], [7.304, 1.495, 6.192], [5.382, 9.899, 0.73], [9.715, 5.902, 3.511], [7.172, 12.435, 12.332], [0.702, 7.832, 3.954], [3.336, 1.237, 1.35], [0.208, 5.393, 7.3], [12.306, 9.195, 11.298], [1.323, 13.41, 13.036], [13.475, 3.358, 1.411], [9.077, 10.103, 10.353], [2.962, 4.114, 5.435], [6.537, 0.162, 2.664], [2.722, 5.539, 2.047], [8.313, 4.562, 5.953], [8.782, 9.042, 2.091], [7.721, 6.698, 13.284], [9.3, 8.333, 12.236], [13.487, 6.25, 10.347], [0.922, 1.317, 2.18], [13.328, 11.213, 3.909], [10.344, 11.797, 0.332], [5.921, 9.076, 6.433], [4.427, 9.279, 11.412], [7.837, 11.523, 8.274], [4.688, 12.241, 6.546]], "S": [[11.271, 11.372, 2.903], [3.31, 3.645, 3.25], [0.768, 1.55, 12.081], [6.233, 6.293, 11.668], [5.552, 10.676, 8.393], [13.304, 4.536, 3.348], [8.074, 6.733, 4.911], [9.324, 12.071, 11.725], [4.305, 0.177, 3.084], [4.901, 10.559, 4.988], [0.029, 9.453, 0.819], [10.375, 8.712, 0.381], [10.483, 4.441, 5.027], [12.594, 6.954, 8.156], [2.512, 8.914, 3.284], [6.706, 2.39, 13.312], [11.199, 7.551, 3.427], [8.206, 9.997, 6.437], [0.967, 11.586, 11.87], [3.081, 13.25, 9.368], [13.766, 13.357, 1.052], [8.088, 7.358, 8.549], [6.763, 7.896, 1.191], [4.678, 5.084, 0.715], [3.519, 8.987, 13.459], [8.166, 11.19, 1.242], [6.97, 13.016, 6.165], [13.551, 13.777, 8.921], [1.696, 5.087, 9.102], [13.26, 9.292, 5.179], [6.493, 10.207, 12.378], [3.764, 3.413, 11.707], [3.466, 13.382, 13.57], [11.3, 10.287, 9.597], [11.112, 7.202, 11.29], [6.147, 13.324, 10.549], [0.638, 8.425, 10.544], [1.178, 4.639, 0.217], [1.44, 12.238, 6.53]], "Sb": [[7.275, 3.502, 9.946], [5.465, 2.391, 7.953], [0.244, 9.185, 8.067], [2.866, 8.243, 7.017], [5.211, 4.942, 6.678], [2.471, 1.493, 6.098], [9.289, 1.46, 9.716], [12.51, 0.6, 11.138], [9.139, 5.134, 8.546], [1.371, 2.012, 8.736], [8.83, 4.692, 1.199], [1.562, 10.862, 2.122], [7.459, 2.452, 3.655], [13.732, 1.575, 4.71], [9.944, 0.779, 0.372], [11.353, 4.024, 13.596], [9.886, 1.594, 6.952], [10.74, 12.644, 6.627], [13.11, 6.366, 13.605], [12.783, 3.048, 7.504], [3.874, 6.33, 8.896], [10.211, 1.6, 3.107], [11.579, 3.228, 10.207], [7.547, 11.716, 3.69]]}}, "run_times": ["melt and quench on a learned NEP in LAMMPS, and an anneal on PET-MAD-S 1.6, 6 runs (100 atoms): 835 to 1,007 s each on 4 vCPUs (AMD EPYC, Intel Xeon).", "r²SCAN+rVV10 relaxation in VASP, 6 runs (100 atoms): 490 to 1,308 s each on 16 vCPUs (AMD EPYC, Intel Xeon).", "r²SCAN response to a field in VASP, 3 runs (100 atoms): 1,459 to 2,269 s each on 16 vCPUs (AMD EPYC, Intel Xeon).", "r²SCAN+rVV10 force constants in VASP, 3 runs (100 atoms): 654 to 791 s each on 16 vCPUs (AMD EPYC).", "r²SCAN+rVV10 elastic constants in VASP, 6 runs (100 atoms): 607 to 1,217 s each on 16 vCPUs (AMD EPYC, Intel Xeon).", "HSE06 levels in VASP, 4 runs (100 atoms): 124 to 231 s each on 16 vCPUs (AMD EPYC, Intel Xeon).", "r²SCAN optical spectrum in VASP, 4 runs (100 atoms): 343 to 564 s each on 16 vCPUs (AMD EPYC, Intel Xeon).", "r²SCAN response to a field in VASP, with no result: 3,456 s on 16 vCPUs (Intel Xeon)."]}